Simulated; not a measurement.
{"formula": "NaIrIn5", "space_group": "P4/mmm", "property": "Mössbauer parameters", "of": {"nucleus": "193Ir"}, "method": {"name": "r²SCAN", "program": "dft", "known_error": "These runs use's own PAW data, which differ from the ground state's."}, "notes": ["Spin–orbit coupling is left out, which can move the gradients at and beside Ir and In. In our tests it moved some heavy elements' by next to nothing, and Bi's in Bi₂Se₃ by over half."], "values": {"sites": {"Ir": {"isomer_shift_mm_per_s": -0.41, "quadrupole_splitting_mm_per_s": 0.34, "Vzz_1e21_V_per_m2": 2.2, "asymmetry": 0, "Vzz_axis": "along c"}}}, "structure": {"cell": {"a": 4.65, "c": 7.445}, "sites": [["Na", "1a", 0, 0, 0], ["Ir", "1b", 0, 0, 0.5], ["In", "1c", 0.5, 0.5, 0], ["In", "4i", 0, 0.5, 0.2986]], "relaxed_in": "r²SCAN", "starting_structure": "a calculated one from the Alexandria database"}, "ground_state": {"method": "r²SCAN", "program": "dft", "energy_above_hull_meV_per_atom": 27, "magnetic_order": "none"}, "notes_on_the_results": {"notes": ["The parameters are for atoms at rest. Velocities are for the γ ray of 73 keV. The splitting has the sign of eQVzz, for the ground level's tabulated quadrupole moment Q of +751 mb (Stone, IAEA, INDC(NDS)-0833, 2021).", "At Ir, a coarser mesh of k-points changes the quadrupole splitting by 0.04 mm/s.", "By Löwdin's projections in the DFT code, Ir's d orbitals hold 8.27 electrons, and dxy + dx²−y² − (dxz + dyz)/2 − dz² is −0.04, with z along the axis of Vzz. These counts move charge from anions to cations, so they compare only between sites with like neighbours, and to about 0.03 electron. A positive imbalance makes Vzz more positive, but uneven p orbitals, which aren't counted, often outweigh it.", "The isomer shift is against Ir metal, from the density at the nucleus by a straight line that is fitted to the measured shifts of 7 sites. So few sites make the known error itself unsure, and five of them are complex ions, which we calculated in salts of our own choice."]}, "run_times": {"this_property": ["r²SCAN single point with electric field gradients (7 atoms, 2,592 k-points): 30 s on 4 vCPUs (Intel Xeon).", "r²SCAN single point with electric field gradients on a coarser k-mesh as a check (7 atoms, 1,210 k-points): 18 s on 4 vCPUs (Intel Xeon).", "r²SCAN single point (7 atoms, 576 k-points): 22 s on 4 vCPUs (Intel Xeon).", "Together these used 4.7 vCPU-minutes."]}}